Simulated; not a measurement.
{"formula": "C4H8Br2CdO4Pb2", "space_group": "P-1", "property": "orbital make-up of the electronic states", "method": {"name": "r²SCAN+rVV10, with Löwdin's projections of the states", "program": "our DFT code", "known_error": "In our tests on 61 crystals, our DFT code and VASP agreed within 0.05 eV on a centre and 1 point on a share nine times in ten, but another choice of orbitals often changes a share by 10 to 60% of itself, and typically moves a centre by 0.1 eV, or by 0.3 for an early metal's d and 0.7 for a metal's p."}, "notes": ["Our DFT code projects the states on free atoms' orbitals, made orthogonal by Löwdin's method, and our own script averages over energy, so counts and shares are approximate.", "A shell's centre is the mean energy of the middle 80% of its filled states, over all its element's atoms, and its marks are the means around their 10% and 90% points. Its count includes its share of the bonds, so a formally empty shell has one too.", "What a shell has below the lowest energy that is counted, as in the 2s bands of N, O and F, is left out, so its count can be short.", "In our tests against measurement (in arXiv:1505.05245 and arXiv:2007.11150), r²SCAN put the d states of Zn and Cd 1.6 to 3.2 eV too high.", "Energies are from the valence-band top, and states are counted down to −12 eV, or −17 for Pb 6s and Cd 4d. A shell may have gaps between its marks, so its centre is a mean and needn't be a level. Weight in a distant band can pull a mark far out, and the centre too.", "The shares of the highest filled and the lowest empty state are means over any states that are degenerate with them. Those within 0.3 eV can differ, since a flatter band nearby can outweigh that state.", "The rest of the states lies in shells that aren't named, such as most elements' outer s, or in no orbital, as between the atoms. Most metals' empty p shells aren't projected on, so their neighbours' counts and shares take in part of that weight.", "These states are calculated without spin–orbit coupling, which would split Br 4p and Pb 6p.", "The remaining notes are on the crystal's structure and ground state.", "The gap in r²SCAN+rVV10 is typically 20 to 30% too narrow, by our tests.", "With spin–orbit coupling a gap in r²SCAN+rVV10 is usually too narrow, so it needn't be nearer the real one than the gap without."], "values": {"filled_shells": {"Pb 6s": {"electrons_per_atom": 1.9, "centre_eV": -5.71, "lower_mark_eV": -8.2, "upper_mark_eV": -0.9}, "Pb 6p": {"electrons_per_atom": 1.0, "centre_eV": -2.6, "lower_mark_eV": -6.2, "upper_mark_eV": -0.6}, "Cd 4d": {"electrons_per_atom": 10.0, "centre_eV": -6.9, "lower_mark_eV": -7.4, "upper_mark_eV": -5.7}, "H 1s": {"electrons_per_atom": 0.7, "centre_eV": -4.98, "lower_mark_eV": -9.6, "upper_mark_eV": -1.0}, "C 2p": {"electrons_per_atom": 2.7, "centre_eV": -5.2, "lower_mark_eV": -7.9, "upper_mark_eV": -1.5}, "O 2p": {"electrons_per_atom": 4.8, "centre_eV": -3.14, "lower_mark_eV": -7.4, "upper_mark_eV": -0.6}, "Br 4p": {"electrons_per_atom": 5.6, "centre_eV": -1.37, "lower_mark_eV": -2.9, "upper_mark_eV": -0.5}}, "shares_within_0.3_eV_of_the_valence_band_top_percent": {"O 2p": 40, "Br 4p": 30, "Pb 6s": 11, "C 2p": 6, "H 1s": 6, "Pb 6p": 5, "Cd 4d": 1, "the rest": 2}, "shares_within_0.3_eV_of_the_conduction_band_bottom_percent": {"Pb 6p": 61, "O 2p": 6, "C 2p": 4, "Br 4p": 3, "H 1s": 2, "the rest": 23}, "shares_of_the_highest_filled_state_percent": {"Br 4p": 36, "O 2p": 32, "Pb 6s": 12, "C 2p": 7, "Pb 6p": 6, "H 1s": 4, "Cd 4d": 1, "the rest": 2}, "shares_of_the_lowest_empty_state_percent": {"Pb 6p": 56, "O 2p": 6, "C 2p": 5, "Br 4p": 4, "H 1s": 3, "the rest": 25}}, "structure": {"cell": {"a": 7.352, "b": 8.106, "c": 10.754, "alpha": 84.57, "beta": 89.44, "gamma": 64.19}, "sites": [["Pb", "2i", 0.0797, 0.1659, 0.3906], ["Pb", "2i", 0.246, 0.9262, 0.1018], ["Cd", "2i", 0.1765, 0.0447, 0.744], ["H", "2i", 0.1136, 0.3349, 0.9889], ["H", "2i", 0.1184, 0.573, 0.0989], ["H", "2i", 0.1582, 0.5479, 0.865], ["H", "2i", 0.2213, 0.6335, 0.4232], ["H", "2i", 0.288, 0.661, 0.9286], ["H", "2i", 0.4373, 0.6332, 0.3479], ["H", "2i", 0.4518, 0.6538, 0.5791], ["H", "2i", 0.4677, 0.8386, 0.4867], ["C", "2i", 0.023, 0.6833, 0.0282], ["C", "2i", 0.1362, 0.6725, 0.9076], ["C", "2i", 0.3017, 0.7182, 0.3967], ["C", "2i", 0.366, 0.7747, 0.5131], ["O", "2i", 0.0306, 0.8313, 0.8225], ["O", "2i", 0.0347, 0.1405, 0.9291], ["O", "2i", 0.1739, 0.876, 0.3172], ["O", "2i", 0.1922, 0.9038, 0.5682], ["Br", "2i", 0.173, 0.3619, 0.6566], ["Br", "2i", 0.4429, 0.1878, 0.1801]], "relaxed_in": "r²SCAN+rVV10", "starting_structure": "a measured one from the Crystallography Open Database"}, "ground_state": {"method": "r²SCAN+rVV10", "program": "our DFT code", "energy_above_hull_meV_per_atom": 157, "magnetic_order": "none"}, "run_times": {"this_property": ["Our DFT code, r²SCAN+rVV10 single point with density of states (42 atoms, 48 k-points, 432-point k-mesh for the density of states): 2.5 min on 16 vCPUs (AMD EPYC)."]}}